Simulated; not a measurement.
{"step": "CH2C(C)CH2* → CH2C(C)CH* + H*", "face": "η₂-CuAl(001)", "about": "Part of a network of reactions for the thermal atomic layer deposition of CuAl on itself. The slab was cut from the crystal at rev-vdW-DF2's lattice (a = 12.064, b = 4.085, c = 6.914 Å), and is 11.3 Å thick, with its lowest 70% of atoms held and Al and Cu outermost. That cell is monoclinic, with β = 124.9°. In rev-vdW-DF2 it had the lowest surface energy of 43 endings of 6 low-index faces that aren't polar, each in its smallest cell, at chemical potentials midway between those of the film's equilibria with its two neighbouring solids. In rev-vdW-DF2's tests of this slab with Cl, CO and an adatom, a finer k-mesh than the energies' moved an energy of adsorption by up to 0.02 eV (1.6%), a wider cell (where the site was the same) by 0.01 eV (1.1%), and more held layers by 0.05 eV (3.6%), where the percentages are of those energies' mean size. The film is taken to be this form of the crystal, though it may grow in another, or be amorphous.", "method": "Plane-wave PAW DFT in our DFT code. rev-vdW-DF2 made the structures and vibrations, from starts that learned potentials proposed, and r²SCAN+rVV10, optB88-vdW and RPBE are single points on those structures. optB88-vdW is close kin to rev-vdW-DF2, so their agreement shows little, and RPBE has no dispersion, so it binds large fragments too weakly. A star marks what is adsorbed. Each fragment is alone in its cell on a clean face, where a film that grows is crowded and rough. Energies are electronic, with no zero-point energy unless they say so. The slab is Al60Cu55, with its lowest 80 atoms held, in a cell of 1.23 nm² by 27.5 Å, with a dipole correction. Its k-mesh is 2×2 shifted for structures and 3×3 shifted for energies, which are extrapolated from a Gaussian smearing of 0.2 eV. Each energy had a search for lower electronic states. rev-vdW-DF2's also tested for a magnet, and the other methods have spin only where it found one. Wavenumbers are with the slab held still, so by the reduced mass the stretch of a bond to one of its atoms is too low, by up to about half where that atom is much the lighter. Reactants and products are each at their lowest found, and apart, from runs that aren't among those timed here. Atoms count as bonded within 1.22 times the sum of their covalent radii plus 0.1 Å, and hollows of different stacking aren't told apart.", "search": "The learned potential PET-MAD began 18 scans and 40 guesses with the bonds half made, and refined the lowest, which it also tried at 24 other places. Another learned potential climbed from 32 copies of the lowest tops. DFT tried 3 of the lowest paths, and a lower one may exist. Moves between sites and conformers are taken to be faster than the step. One calculator jumped between all these structures, which is the likely cause of any warning on its trajectory's energy.", "known_errors": ["Against 15 barriers of small molecules on Ru, Rh, Ir and NiAl, derived from measurements (three are those of functionals that match molecular beams, one of them RPBE), the mean absolute error was 0.41 eV (46% of the mean size) in rev-vdW-DF2, 0.50 (55%) in r²SCAN+rVV10, 0.35 (39%) in optB88-vdW and 0.16 (18%) in RPBE. On average rev-vdW-DF2 put the 7 from the gas 0.56 eV (77%) too low, the 5 splittings on the surface 0.29 eV (31%) too low and the 3 recombinations 0.28 eV (22%) too high. In rev-vdW-DF2, 29 differences between them of over 0.2 eV (0.87 on average) were 58% off, and 86% had the right sign. So rev-vdW-DF2 missed our pass mark (0.2 eV and 25%, with differences under 50% off and 85% right in sign). RPBE met it. Trends between faces are barely tested. No measured case had a halogen, a precursor or a large ligand, or was on Mo or a silicide.", "A random 162 steps were searched again on PET-MAD alone, about three times as hard and from another seed. In rev-vdW-DF2 its top was over 0.1 eV lower (about 14% of a typical barrier) in 24, and that much higher in 11. Only 10 of the lower ones were converged saddles that lead to the products, and those were at most 0.5 eV lower.", "As a test of the program alone, VASP made r²SCAN+rVV10 single points on the same structures for 1099 steps of smaller fragments without spin. Its barriers differed from our DFT code's by a mean 0.004 eV (0.6% of their mean size), and by at most 0.03."], "outcome": "The top is a saddle that was converged on DFT's forces, with a negative curvature along its mode. DFT relaxations from its two sides gave the structures before and after it. Those could stop at 0.05 eV/Å, so either may be a shelf and no true minimum.", "top_above_the_reactants_eV": {"rev-vdW-DF2": 1.92, "r²SCAN+rVV10": 2.11, "optB88-vdW": 1.89, "RPBE": 2.04, "range": "0.22 eV, 11% of their mean size (0.22 eV without RPBE)"}, "reaction_energy_eV": {"rev-vdW-DF2": 1.19, "r²SCAN+rVV10": 1.38, "optB88-vdW": 1.08, "RPBE": 1.24, "range": "0.30 eV, 25% of their mean size (0.30 eV without RPBE)", "signs": "agree"}, "rates": {"about": "By transition-state theory, at kT/h over the highest in free energy of the top and the two sides, with no tunnelling, diffusion or count of equivalent paths. Where two fragments meet, a constant is per site, and is to be multiplied by both coverages. The adsorbate's atoms vibrate harmonically on a rigid slab, with imaginary modes and those under 50 cm⁻¹ raised to that, which understates the entropy of what is loosely bound.", "°C": [200, 300, 400], "forward": {"rev-vdW-DF2_zero_point_change_to_the_top_eV": -0.21, "rev-vdW-DF2_prefactor_over_the_top_at_300_°C_per_s": "8.6e+12", "log10_rate_constant_per_s": {"rev-vdW-DF2": [-5.4, -2.1, 0.2], "r²SCAN+rVV10": [-7.4, -3.8, -1.2], "optB88-vdW": [-5.1, -1.9, 0.4], "RPBE": [-6.6, -3.1, -0.7], "range": [2.3, 1.9, 1.6], "range_without_RPBE": [2.3, 1.9, 1.6]}}, "backward": {"rev-vdW-DF2_zero_point_change_to_the_top_eV": -0.07, "rev-vdW-DF2_prefactor_over_the_top_at_300_°C_per_s": "6.1e+12", "log10_rate_constant_per_s": {"rev-vdW-DF2": [5.6, 6.9, 7.8], "r²SCAN+rVV10": [5.6, 6.9, 7.8], "optB88-vdW": [4.8, 6.3, 7.3], "RPBE": [5.0, 6.4, 7.4], "range": [0.8, 0.6, 0.5], "range_without_RPBE": [0.8, 0.6, 0.5]}}}, "in_rev-vdW-DF2": {"apart": {"CH2C(C)CH2*": "C to 1 Al and 2 Cu; C to 1 Al (×2)", "CH2C(C)CH*": "C to 2 Al and 2 Cu; C to 1 Al (×2)", "H*": "H to 1 Al"}, "along_the_path": {"before": {"eV_against_the_top_on_the_structures_mesh": -1.79, "parting_C6–H8_Å": 1.1, "bonded": "C to 1 Al and 2 Cu; C to 1 Al (×2)"}, "top": {"eV_against_the_top_on_the_structures_mesh": 0.0, "parting_C6–H8_Å": 1.87, "bonded": "C to 2 Al and 2 Cu; C to 1 Al (×3); H to 1 Al"}, "after": {"eV_against_the_top_on_the_structures_mesh": -0.47, "parting_C6–H8_Å": 3.02, "bonded": "C to 1 Al and 2 Cu; C to 1 Al (×3); H to 1 Al"}}, "at_the_top": {"bonds_to_the_slab_Å": {"C1–Al(s)": [1.96, 2.5], "C1–Cu(s)": [1.99, 2.13], "C2–Al(s)": [2.54], "C3–Al(s)": [2.07], "C6–Al(s)": [1.94], "H8–Al(s)": [1.75]}, "own_bonds_Å": {"C1–C2": 1.46, "C2–C3": 1.45, "C3–H4": 1.1, "C3–H5": 1.1, "C2–C6": 1.42, "C6–H7": 1.09}, "bader_charge_e": -2.88, "bader_charges_e": {"C1": -1.21, "C2": -0.04, "C3": -0.53, "H4": 0.01, "H5": 0.02, "C6": -0.68, "H7": 0.05, "H8": -0.49}, "work_function_eV": {"clean": 4.09, "with_it": 4.24}, "d_band_centre_of_the_bonded_atoms_when_clean_eV": -3.68, "largest_move_of_a_slab_atom_Å": 0.5, "wavenumbers_cm-1": "808i 180 228 278 313 366 408 492 527 573 639 650 684 880 926 996 1023 1134 1236 1301 1401 2969 3053 3067", "structure_Å": "C1 0.00 0.00 0.80; C2 -1.06 -0.39 1.73; C3 -1.15 -1.78 2.16; H4 -0.20 -2.29 2.35; H5 -1.92 -1.99 2.90; C6 -2.08 0.57 1.94; H7 -2.60 0.62 2.90; H8 -3.78 0.01 1.42; Cu(s) -0.51 -0.25 -1.25; Al(s) 1.72 -0.69 0.15; Al(s) -1.88 1.57 0.29; Cu(s) 0.63 1.71 0.00; Al(s) -1.65 -2.36 0.23; Al(s) -5.02 -0.19 0.21"}}, "run_times": ["a search for a fragment's poses with the learned potential PET-MAD (123 atoms): 612 s on 16 vCPUs (AMD EPYC).", "a search for a step's saddles with the learned potential PET-MAD (123 atoms): 1,654 s on 16 vCPUs (Intel Xeon).", "rev-vdW-DF2 search for a saddle and its ends in our DFT code, with the learned potential PET-MAD choosing the steps, 2 runs (123 atoms): 565 to 2,159 s each on 16 vCPUs (AMD EPYC, Intel Xeon).", "rev-vdW-DF2 relaxation of a slab in our DFT code (115 atoms): 109 s on 16 vCPUs (Intel Xeon).", "rev-vdW-DF2 single point on a slab in our DFT code, with a search for lower electronic states, 3 runs (115 to 123 atoms): 61 to 781 s each on 16 vCPUs (Intel Xeon).", "r²SCAN+rVV10 single point on a slab in our DFT code, with a search for lower electronic states, 2 runs (115 to 123 atoms): 171 to 575 s each on 16 vCPUs (AMD EPYC, Intel Xeon).", "optB88-vdW single point on a slab in our DFT code, with a search for lower electronic states, 2 runs (115 to 123 atoms): 143 to 266 s each on 16 vCPUs (Intel Xeon).", "RPBE single point on a slab in our DFT code, with a search for lower electronic states, 2 runs (115 to 123 atoms): 43 to 91 s each on 16 vCPUs (AMD EPYC, Intel Xeon).", "searches for saddles and their ends with a learned potential, and not DFT (123 atoms): 7 s on one shared H100.", "rev-vdW-DF2 force constants of an adsorbate by finite differences in our DFT code, 2 runs (123 atoms): 477 to 1,010 s each on 16 vCPUs (AMD EPYC, Intel Xeon)."]}